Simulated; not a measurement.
{"material": "amorphous SiO₂/largely crystalline HfO₂ with an oxide layer of 75% Ag and 25% Mg", "family": "dipole layers between amorphous silica and largely crystalline hafnia", "design": {"dopant": "Mg", "codopant": "Ag", "share": 75}, "added_cations_1e14_per_cm2": {"Ag": 5.44, "Mg": 1.81}, "method": "Learned potentials made this structure. NEP89 quenched the two films, and PET-MAD relaxed them, and then, with every mass set to 25 u, melted the middle of the stack at 5000 K, held it at 3200 K for 4.5 ps, cooled it to 1400 K in 9 ps and then to 100 K, and relaxed it. r²SCAN at 500 eV (PAW, Γ point, dipole correction) then relaxed it for up to 12 steps, towards 0.12 eV/Å. Atoms tagged 0 stayed where the potentials put them, and those tagged 2 moved as one body. The undoped stacks' and crystalline oxides' values were calculated beforehand in the DFT code, with the same PAW files. A threshold shift is the vacuum step of a blank, which is the same stack with a layer of HfO₂, less this stack's.", "check_against_measurements": "This method missed its check: for six elements, differences between mean shifts were 0.32 V off, where 0.25 was allowed and predicting no change gives 0.44. That supports a large change's direction, and not its size. The other quantities are unchecked. No measured shift was compared for Ag.", "limits": "There is no silicon channel, gate metal or fixed charge, and the layer was put at the interface by hand. The potentials have no explicit long-range electrostatics. PET-MAD's energies favour large dipoles more than r²SCAN's do, so it probably exaggerates differences between layers. The slab's free faces can set its gap. The melt's height is fixed by an assumed volume for each oxide, which the added thickness mostly repeats.", "note": "This is one small glass. Its step scatters from glass to glass by 0.6 to 1.2 V, depending on the layer, so only the mean of many is a prediction. A state's shares are as the DFT code divides it among the atoms, and another division would give other shares.", "zero_of_the_shifts": "The blank only adds HfO₂ to HfO₂, which should shift nothing, yet its vacuum step lies 0.26 ± 0.05 V from that of the stack with no layer, for an unknown cause. So the zero of these shifts is unsure by about that much, and those from the blank were mostly more negative than the measured ones.", "threshold_shift_of_all_cells_V": {"mean": -0.831, "standard_error": 0.078, "cells": 123, "mean_from_the_stack_with_no_layer": -0.569}, "r2SCAN": {"vacuum_step_hafnia_less_silica_eV": -1.276, "slab_gap_eV": 2.881, "highest_filled_state_shares": {"O": 0.32, "Si": 0.02, "Hf": 0.0, "Ag": 0.66, "Mg": 0.0}, "lowest_empty_state_shares": {"O": 0.37, "Si": 0.02, "Hf": 0.05, "Ag": 0.54, "Mg": 0.01}, "threshold_shift_V": -0.217, "largest_force_left_eV_per_angstrom": 0.855, "dopants": {"Ag": {"effective_coordination_number": 2.8, "oxygen_bond_angstrom": 2.24, "share_of_its_oxygens_on_Si": 0.32, "share_of_its_oxygens_on_Hf": 0.79}, "Mg": {"effective_coordination_number": 3.67, "oxygen_bond_angstrom": 2.029, "share_of_its_oxygens_on_Si": 0.5, "share_of_its_oxygens_on_Hf": 0.62}}, "Si_O_Si_bridges": 44, "oxygens_on_one_Si": 8, "O_O_bonds": 0}, "HSE06_on_that_structure": {"vacuum_step_hafnia_less_silica_eV": -1.4, "slab_gap_eV": 3.927}, "structure_from_the_learned_potentials": {"cell_angstrom": [10.5, 10.5, 29.0], "elements": "O Si Si O O Si Si O O Si O O Si O O O O O Si O O O O O O O O O Si O O Si O O O Si Si O O O Si O O O Si O O Si O O Si Si Si O Si O O O O Si O O Si Si Si O Si Si O O O O Hf Hf O Hf Hf O O O Hf Hf O O O O O O O O O O Hf O O O Hf Hf Hf O O O O O O Hf O Hf O O O O O O O O O Hf Hf Hf O O O Hf O O O Hf O O Hf Hf Hf O O Hf O O Hf O O Hf O Hf Ag O Ag Ag Mg O O Ag O Ag O Mg Ag", "tags": "1000101111101001001100001010101011101111000010000101110001101010001001101211121122121222121222211212211122211212112222212111111212112122221111221111111111111", "positions_angstrom": [[10.083, 0.19, 10.062], [2.773, 7.508, 6.352], [5.548, 6.995, 7.156], [3.584, 1.217, 8.097], [2.05, 1.426, 10.338], [3.217, 6.475, 8.862], [10.107, 4.867, 10.877], [2.511, 2.701, 12.664], [4.159, 0.678, 13.003], [4.534, 10.303, 11.714], [8.364, 2.496, 9.373], [2.497, 7.604, 7.952], [1.421, 2.286, 11.573], [8.548, 8.969, 6.194], [0.393, 4.509, 6.931], [8.839, 9.839, 12.164], [6.854, 7.806, 7.668], [10.115, 5.268, 9.294], [3.506, 1.575, 9.646], [3.395, 9.216, 11.315], [9.142, 8.653, 8.764], [6.147, 5.694, 6.394], [2.276, 0.732, 5.965], [8.913, 0.657, 7.731], [0.546, 3.533, 11.071], [10.33, 0.14, 5.587], [0.441, 1.154, 12.303], [8.212, 4.478, 7.638], [9.602, 0.658, 11.544], [4.796, 1.503, 5.815], [8.549, 4.399, 11.204], [2.027, 4.667, 6.884], [2.846, 6.829, 10.386], [7.87, 7.964, 11.045], [3.832, 3.115, 9.888], [0.05, 9.358, 9.185], [5.235, 3.88, 9.86], [5.998, 9.624, 11.963], [4.632, 0.693, 10.38], [1.94, 7.708, 12.758], [6.69, 4.342, 7.095], [7.545, 0.778, 5.471], [4.416, 7.71, 6.2], [2.776, 3.269, 6.475], [7.428, 9.492, 11.224], [5.593, 3.934, 8.237], [2.401, 5.958, 5.916], [9.656, 5.201, 7.746], [9.346, 6.672, 7.135], [8.504, 1.82, 11.806], [8.824, 0.057, 6.199], [3.456, 1.954, 13.785], [2.115, 7.537, 14.415], [0.835, 8.53, 10.43], [1.202, 10.078, 6.292], [2.55, 5.073, 8.373], [4.798, 6.534, 8.516], [10.427, 6.095, 11.784], [4.951, 5.18, 10.748], [6.364, 1.635, 6.228], [6.312, 3.014, 10.757], [6.475, 1.238, 7.81], [7.913, 2.982, 10.851], [3.366, 1.736, 6.582], [7.773, 1.135, 8.793], [0.888, 9.844, 7.883], [2.273, 8.064, 11.238], [8.456, 7.984, 7.46], [6.737, 3.186, 5.983], [8.603, 6.618, 15.503], [7.417, 0.026, 9.958], [1.851, 8.677, 5.699], [4.444, 3.84, 19.255], [4.554, 2.255, 23.103], [8.669, 4.566, 17.487], [8.05, 5.245, 19.218], [9.536, 10.327, 17.609], [2.803, 1.107, 23.527], [9.595, 0.955, 15.972], [4.449, 3.066, 14.368], [2.801, 10.173, 22.0], [6.306, 10.171, 21.998], [4.4, 6.868, 18.918], [4.553, 3.508, 21.522], [7.521, 9.697, 16.991], [6.306, 8.798, 23.468], [9.804, 8.798, 23.48], [8.064, 8.76, 21.517], [2.674, 2.565, 19.121], [2.801, 6.36, 23.529], [9.942, 3.83, 15.234], [4.554, 0.784, 21.713], [9.801, 4.918, 22.004], [8.053, 6.036, 21.709], [6.304, 1.106, 23.526], [5.886, 9.926, 19.465], [10.252, 5.58, 15.99], [4.553, 7.506, 23.1], [8.749, 2.749, 16.431], [1.045, 8.76, 21.517], [8.056, 3.51, 21.52], [2.784, 10.054, 19.878], [5.536, 2.347, 18.55], [1.052, 5.323, 17.516], [1.052, 0.787, 21.711], [2.8, 4.919, 22.007], [4.552, 6.033, 21.714], [1.124, 4.178, 19.092], [4.696, 0.805, 16.582], [6.305, 3.548, 23.475], [2.796, 4.942, 19.929], [8.055, 0.787, 21.708], [7.785, 7.07, 18.778], [10.058, 10.475, 19.657], [1.052, 3.509, 21.524], [2.799, 8.799, 23.468], [6.303, 6.358, 23.527], [8.055, 2.254, 23.102], [6.303, 4.92, 22.004], [7.809, 7.731, 16.931], [4.554, 8.758, 21.517], [0.125, 2.48, 18.592], [4.355, 4.535, 17.312], [4.276, 8.743, 19.371], [9.773, 8.37, 17.404], [8.102, 1.4, 17.988], [9.919, 5.033, 19.929], [8.055, 7.506, 23.1], [1.328, 0.131, 17.54], [9.799, 3.546, 23.478], [6.222, 0.608, 17.889], [1.369, 1.022, 19.34], [1.05, 7.507, 23.101], [3.793, 8.786, 17.363], [9.8, 6.354, 23.529], [9.804, 10.168, 22.002], [9.803, 1.103, 23.529], [1.051, 6.034, 21.713], [2.907, 10.322, 16.332], [0.801, 6.722, 14.803], [2.14, 9.078, 14.961], [4.228, 6.557, 16.928], [2.803, 3.549, 23.479], [1.052, 2.253, 23.106], [6.928, 5.029, 15.133], [6.236, 4.735, 19.879], [0.15, 7.898, 19.512], [6.439, 6.527, 10.93], [9.689, 7.789, 11.775], [6.022, 6.91, 16.387], [3.396, 6.79, 15.055], [8.531, 2.337, 19.822], [2.589, 1.329, 14.981], [4.842, 4.592, 12.884], [6.937, 2.882, 15.802], [5.015, 2.879, 16.255], [0.49, 0.314, 14.497]]}, "structure_after_r2SCAN": {"cell_angstrom": [10.5, 10.5, 29.0], "elements": "O Si Si O O Si Si O O Si O O Si O O O O O Si O O O O O O O O O Si O O Si O O O Si Si O O O Si O O O Si O O Si O O Si Si Si O Si O O O O Si O O Si Si Si O Si Si O O O O Hf Hf O Hf Hf O O O Hf Hf O O O O O O O O O O Hf O O O Hf Hf Hf O O O O O O Hf O Hf O O O O O O O O O Hf Hf Hf O O O Hf O O O Hf O O Hf Hf Hf O O Hf O O Hf O O Hf O Hf Ag O Ag Ag Mg O O Ag O Ag O Mg Ag", "tags": "1000101111101001001100001010101011101111000010000101110001101010001001101211121122121222121222211212211122211212112222212111111212112122221111221111111111111", "positions_angstrom": [[10.026, 0.172, 10.069], [2.773, 7.508, 6.352], [5.548, 6.995, 7.156], [3.584, 1.217, 8.097], [1.913, 1.564, 10.179], [3.217, 6.475, 8.862], [9.982, 4.953, 10.876], [2.492, 2.809, 12.459], [4.033, 0.751, 13.052], [4.446, 10.362, 11.774], [8.342, 2.514, 9.348], [2.497, 7.604, 7.952], [1.326, 2.37, 11.464], [8.548, 8.969, 6.194], [0.393, 4.509, 6.931], [8.754, 9.989, 12.273], [6.854, 7.806, 7.668], [10.115, 5.268, 9.294], [3.434, 1.635, 9.628], [3.405, 9.2, 11.391], [9.142, 8.653, 8.764], [6.147, 5.694, 6.394], [2.276, 0.732, 5.965], [8.913, 0.657, 7.731], [0.39, 3.611, 11.103], [10.33, 0.14, 5.587], [0.439, 1.198, 12.233], [8.212, 4.478, 7.638], [9.57, 0.694, 11.527], [4.796, 1.503, 5.815], [8.41, 4.484, 11.124], [2.027, 4.667, 6.884], [2.876, 6.828, 10.391], [7.786, 8.016, 11.352], [3.798, 3.168, 9.856], [0.05, 9.358, 9.185], [5.225, 3.881, 9.84], [5.944, 9.787, 12.026], [4.494, 0.749, 10.437], [1.865, 7.686, 12.67], [6.69, 4.342, 7.095], [7.545, 0.778, 5.471], [4.416, 7.71, 6.2], [2.776, 3.269, 6.475], [7.386, 9.572, 11.332], [5.593, 3.934, 8.237], [2.401, 5.958, 5.916], [9.656, 5.201, 7.746], [9.346, 6.672, 7.135], [8.52, 1.912, 11.78], [8.824, 0.057, 6.199], [3.274, 2.075, 13.694], [1.595, 7.79, 14.282], [0.993, 8.62, 10.286], [1.202, 10.078, 6.292], [2.55, 5.073, 8.373], [4.798, 6.534, 8.516], [10.246, 6.174, 11.8], [4.978, 5.208, 10.693], [6.364, 1.635, 6.228], [6.266, 2.983, 10.742], [6.475, 1.238, 7.81], [7.87, 3.018, 10.811], [3.366, 1.736, 6.582], [7.773, 1.135, 8.793], [0.888, 9.844, 7.883], [2.252, 8.089, 11.184], [8.456, 7.984, 7.46], [6.737, 3.186, 5.983], [8.002, 6.946, 15.04], [7.401, 0.035, 9.986], [1.851, 8.677, 5.699], [3.896, 4.052, 19.08], [3.98, 2.555, 22.869], [8.168, 5.169, 17.242], [7.464, 5.703, 19.007], [9.015, 10.477, 17.311], [2.229, 1.407, 23.293], [9.128, 1.264, 15.793], [4.238, 3.208, 14.31], [2.227, 10.472, 21.765], [5.732, 10.471, 21.764], [3.854, 7.168, 18.816], [3.979, 3.808, 21.287], [7.012, 9.922, 16.707], [5.732, 9.098, 23.234], [9.23, 9.097, 23.245], [7.49, 9.06, 21.282], [2.078, 2.857, 18.898], [2.227, 6.659, 23.294], [9.626, 4.255, 15.247], [3.98, 1.083, 21.478], [9.227, 5.217, 21.77], [7.479, 6.336, 21.474], [5.73, 1.406, 23.292], [5.369, 10.213, 19.274], [9.696, 6.074, 15.87], [3.979, 7.806, 22.866], [8.492, 3.088, 16.442], [0.471, 9.06, 21.282], [7.482, 3.81, 21.285], [2.215, 10.383, 19.634], [4.995, 2.574, 18.337], [0.511, 5.81, 17.396], [0.478, 1.087, 21.476], [2.226, 5.219, 21.772], [3.978, 6.333, 21.479], [0.554, 4.528, 18.876], [4.289, 0.98, 16.377], [5.731, 3.848, 23.24], [2.251, 5.221, 19.701], [7.482, 1.086, 21.473], [7.092, 7.483, 18.492], [9.524, 10.736, 19.346], [0.478, 3.808, 21.29], [2.225, 9.099, 23.233], [5.729, 6.658, 23.292], [7.482, 2.553, 22.867], [5.729, 5.22, 21.769], [7.174, 7.958, 16.573], [3.98, 9.058, 21.282], [-0.45, 2.869, 18.202], [3.855, 4.783, 17.178], [3.735, 9.053, 19.173], [9.238, 8.467, 17.044], [7.665, 1.571, 17.829], [9.336, 5.356, 19.698], [7.481, 7.806, 22.865], [0.823, 0.397, 17.282], [9.225, 3.845, 23.243], [5.778, 0.851, 17.699], [0.798, 1.304, 19.056], [0.476, 7.806, 22.866], [3.25, 9.014, 17.18], [9.226, 6.654, 23.294], [9.23, 10.468, 21.767], [9.229, 1.402, 23.294], [0.477, 6.334, 21.478], [2.469, 10.576, 16.136], [0.002, 7.386, 14.429], [1.818, 9.356, 14.701], [3.65, 6.797, 16.848], [2.229, 3.848, 23.245], [0.478, 2.553, 22.872], [6.61, 5.154, 14.763], [5.696, 5.018, 19.631], [-0.279, 8.156, 19.194], [6.385, 6.588, 11.065], [9.355, 7.587, 12.703], [5.386, 7.177, 16.138], [2.51, 6.835, 15.188], [7.905, 2.643, 19.592], [2.21, 1.581, 14.792], [4.667, 4.578, 12.738], [6.638, 3.201, 15.862], [4.698, 3.172, 16.202], [0.054, 0.509, 14.39]]}, "run_times": ["melt and quench of 2 cells with the learned potential PET-MAD, 64 runs (157 atoms): 2,581 to 6,597 s each on 4 vCPUs (AMD EPYC, Intel Xeon).", "r²SCAN relaxation, 125 runs (157 atoms): 120 to 1,118 s each on 16 vCPUs (AMD EPYC, Intel Xeon).", "HSE06 single point, 4 runs (157 atoms): 373 to 488 s each on 16 vCPUs (AMD EPYC)."]}